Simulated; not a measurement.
{"material": "Cmcm TiSi₂(010) on P6₃/mmc V₂GaC(0001)", "family": "joints between two conductors", "design": {"substrate": "V2GaC", "film": "TiSi2 Cmcm", "fit": 1}, "method": "One abrupt interface between two stoichiometric slabs in vacuum, at 0 K, with the film strained to the substrate. Indices are on the axes of each space group's standard setting. Each crystal was relaxed beforehand in r²SCAN+rVV10 in VASP. The learned potential PET-MAD ranked its faces and endings, and with D3 chose the arrangement, and but for magnetic metals and some other magnets set the film's thinning and inner displacements and each slab's far face, which DFT holds as they are. r²SCAN+rVV10 in our DFT code (PAW, 480 eV, dipole correction) relaxed up to 6 Å on each side of the interface, and the same atoms of each slab alone, for up to three pairs of endings. The values are those of the pair with the highest work of separation less the cost of its two cuts, which is the potential's less what the bare slabs gain in DFT.", "check_against_measurements": {"summary": "The works were compared with published values for 30 pairs. The 6 pairs of solid elements, whose values rest on estimated surface energies, were 0.27 J/m² off (root mean square), but the 24 of a metal on a carbide, nitride or boride, mostly measured as liquid drops and then raised by 28% (the median by which the solid metals' calculated surface energies exceed their liquids' measured surface tensions), were 1.3 J/m² too high on average, and their differences hardly beat predicting none (1.15 against 1.26 J/m²). The work functions of 41 faces, nearly all of elements, were 0.31 eV off, and 0.11 eV too low on average. Works between other compounds, and the distance, are unchecked. About a fifth of the library was added after this comparison: most of its magnets, ordered alloys and semimetals, every crystal of over 24 atoms, and those with Pr, Nd or a noble gas.", "properties": {"work of separation": {"bar": "missed, with an error in a change of 1.18 J/m², against a bar of 0.45 and 1.44 for predicting no change", "least_change_taken_as_resolved": "1.45 J/m²"}, "contact potential": {"bar": "missed, with an error in a change of 0.41 eV, against a bar of 0.30 and 0.82 for predicting no change", "least_change_taken_as_resolved": "0.45 eV"}}}, "warnings": ["Nothing tests how far the two crystals would react in time, or whether this interface could be grown. Other faces, endings or oxygen contents can give very different values."], "substrate": {"formula": "V2GaC", "space_group": "P6_3/mmc", "lattice_lengths_A": [2.912, 2.912, 12.758], "face": "(0001)", "cells_in_the_ending": 1, "outer_planes_before_relaxing": "V, C at 1.1 Å, V at 2.2 Å", "on_the_relaxed_bare_face": "each element's outermost atom lies at a depth of 0.0 Å for V, 1.0 Å for C and 4.3 Å for Ga", "bare_work_function_eV": 4.87}, "film": {"formula": "TiSi2", "space_group": "Cmcm", "lattice_lengths_A": [3.522, 13.501, 3.563], "face": "(010)", "cells_in_the_ending": 1, "outer_planes_before_relaxing": "Si, Ti at 0.6 Å, Si₂ at 2.6 Å", "on_the_relaxed_bare_face": "each element's outermost atom lies at a depth of 0.0 Å for Si and 0.5 Å for Ti", "note": "The lattice lengths are the unstrained crystal's, and the bare levels the strained film's.", "bare_work_function_eV": 4.25}, "fit": "3 cells of TiSi₂(010) on 5 of V₂GaC(0001), with [10-1] along [1-100], in 36.7 Å² and 76 atoms; the film is strained by +0.8% and −3.2% in the plane and +0.8% along its normal", "values": {"work_of_separation_J_per_m2": 4.99, "shortest_distance_across_A": 2.36, "contact_potential_eV": -0.62}, "standard_errors": {"work_of_separation_J_per_m2": 0.08, "contact_potential_eV": 0.52, "shortest_distance_across_A": 0.06}, "definitions": {"work_of_separation_J_per_m2": "The energy to part the interface into two relaxed slabs, with the film still strained.", "shortest_distance_across_A": "The shortest distance between an atom of the substrate and one of the film.", "contact_potential_eV": "The film's work function less the substrate's, on the bare faces that join.", "standard_errors": "Rough allowances for tied endings, a field in a slab, charge in r²SCAN's bands or a semimetal's gap on the k-mesh. They aren't statistical, and leave out the method's own error."}, "search": ["the learned potential PET-MAD, with D3's dispersion, relaxed 48 placings of 6 pairs of endings, and has a work of separation of 5.55 J/m² for this one", "V₂GaC ends, before relaxing and in one cell of its face, in V, C at 1.1 Å, V at 2.2 Å", "TiSi₂ ends, before relaxing and in one cell of its face, in Si, Ti at 0.6 Å, Si₂ at 2.6 Å"], "other_endings": ["in the same DFT with TiSi₂ ending in Si₂, Ti at 2.0 Å, Si at 2.6 Å, which ranks 0.00 J/m² behind: contact potential +0.42 eV and work of separation 5.15 J/m², with a bare work function of 5.29 eV for TiSi₂ and Si–V nearest across (its joined cell's furthest atom, of V, moved 0.15 Å)", "in the same DFT with TiSi₂ ending in Ti, Si at 0.6 Å, Si at 2.2 Å, Ti at 2.8 Å, which ranks 0.73 J/m² behind: contact potential −0.84 eV and work of separation 4.34 J/m², with a bare work function of 4.03 eV for TiSi₂ and Ti–V nearest across (its joined cell's furthest atom, of Si, moved 0.56 Å)", "another pair of endings ties with the first, in this ranking or in the potential's alone, so its values could have come first"], "bonding": "shortest distance across 2.36 Å (Si–V, the film's atom first); contacts within 1.17 times their covalent radii and 0.7 Å of both atoms' shortest: Si–V 24.5 per nm² at 2.36–2.91 Å, Ti–V 16.3 per nm² at 2.90–3.16 Å", "structure": {"cell_A": [[0.0, 5.044, 0.0], [-7.28, -2.522, 0.0], [0.0, 0.0, 38.4]], "symbols": "Ga V C V Ga V C V Ga V C V Ga V C V Ga V C V Ga V C V Ga V C V Ga V C V Ga V C V Ga V C V Si Ti Si Si Ti Si Si Ti Si Si Ti Si Si Ti Si Si Ti Si Si Ti Si Si Ti Si Si Ti Si Si Ti Si Si Ti Si Si Ti Si", "substrate_atoms": 40, "positions_from_the_learned_potential_A": [[-5.82, 1.69, 6.9], [-4.37, 0.84, 8.98], [-5.83, 0.0, 10.08], [-5.83, 1.68, 11.19], [-4.36, 0.84, 13.28], [-5.81, 1.67, 15.38], [-5.81, 0.01, 16.5], [-4.29, 0.85, 17.58], [-2.91, 1.69, 6.9], [-1.46, 0.84, 8.98], [-2.91, 0.0, 10.08], [-2.91, 1.68, 11.19], [-1.46, 0.84, 13.28], [-2.91, 1.69, 15.38], [-2.89, 0.01, 16.48], [-1.37, 0.82, 17.59], [-4.37, -0.84, 6.9], [-2.91, 3.37, 8.98], [-4.37, 2.52, 10.08], [-4.37, -0.84, 11.19], [-2.92, 3.36, 13.28], [-4.37, -0.83, 15.38], [-4.39, 2.53, 16.47], [-3.0, 3.37, 17.6], [-7.28, -0.84, 6.9], [-5.82, -1.68, 8.98], [-0.0, 0.0, 10.08], [-0.0, 1.68, 11.19], [-5.82, -1.68, 13.28], [-7.27, -0.84, 15.38], [-7.27, 2.49, 16.42], [-5.85, -1.68, 17.6], [-1.46, 4.21, 6.9], [-0.0, 3.37, 8.98], [-1.46, 2.52, 10.08], [-1.46, 4.21, 11.19], [-0.0, 3.36, 13.28], [-1.47, 4.2, 15.38], [-1.48, 2.52, 16.47], [-0.04, 3.32, 17.55], [-5.91, -1.74, 31.5], [-3.49, 3.3, 30.87], [-4.7, 2.05, 28.91], [-4.69, -0.48, 28.9], [-5.91, -1.74, 26.9], [-3.49, 3.31, 26.32], [-7.13, -0.47, 24.72], [-4.7, -0.47, 24.12], [-5.91, -1.74, 22.15], [-3.49, 3.33, 22.13], [-4.72, 2.06, 20.18], [-4.67, -0.54, 19.49], [-3.49, 0.78, 31.5], [-1.06, 0.78, 30.87], [-2.27, -0.48, 28.91], [-2.27, 2.05, 28.9], [-3.48, 0.78, 26.9], [-1.06, 0.78, 26.32], [-4.7, 2.05, 24.72], [-2.27, 2.04, 24.12], [-3.48, 0.81, 22.13], [-1.06, 0.77, 22.13], [-2.25, -0.48, 20.17], [-2.31, 2.02, 19.5], [-1.06, 3.3, 31.5], [-5.91, 0.78, 30.87], [-7.12, -0.48, 28.91], [-7.12, 2.05, 28.9], [-1.06, 3.3, 26.9], [-5.91, 0.78, 26.32], [-2.27, -0.47, 24.72], [-7.13, 2.05, 24.12], [-1.06, 3.29, 22.14], [-5.91, 0.78, 22.13], [-7.13, -0.48, 20.18], [-7.13, 2.14, 19.51]], "relaxed_positions_A": [[-5.82, 1.69, 6.9], [-4.37, 0.84, 8.98], [-5.83, 0.0, 10.08], [-5.83, 1.68, 11.19], [-4.36, 0.84, 13.27], [-5.8, 1.68, 15.36], [-5.79, 0.01, 16.48], [-4.27, 0.86, 17.57], [-2.91, 1.69, 6.9], [-1.46, 0.84, 8.98], [-2.91, 0.0, 10.08], [-2.91, 1.68, 11.19], [-1.45, 0.84, 13.27], [-2.9, 1.69, 15.36], [-2.88, 0.01, 16.46], [-1.38, 0.82, 17.58], [-4.37, -0.84, 6.9], [-2.91, 3.37, 8.98], [-4.37, 2.52, 10.08], [-4.37, -0.84, 11.19], [-2.91, 3.36, 13.27], [-4.36, -0.83, 15.35], [-4.36, 2.53, 16.46], [-2.99, 3.38, 17.59], [-7.28, -0.84, 6.9], [-5.82, -1.68, 8.98], [-0.0, 0.0, 10.08], [-0.0, 1.68, 11.19], [-5.82, -1.68, 13.27], [-7.27, -0.84, 15.37], [-7.26, 2.5, 16.41], [-5.84, -1.69, 17.58], [-1.46, 4.21, 6.9], [0.0, 3.37, 8.98], [-1.46, 2.52, 10.08], [-1.46, 4.21, 11.19], [0.01, 3.36, 13.27], [-1.46, 4.2, 15.36], [-1.47, 2.52, 16.47], [-0.0, 3.32, 17.54], [-5.96, -1.75, 31.51], [-3.53, 3.29, 30.88], [-4.74, 2.04, 28.92], [-4.74, -0.48, 28.91], [-5.96, -1.75, 26.91], [-3.53, 3.3, 26.33], [-7.18, -0.48, 24.73], [-4.75, -0.49, 24.16], [-5.96, -1.74, 22.14], [-3.53, 3.3, 22.14], [-4.77, 2.04, 20.17], [-4.71, -0.56, 19.45], [-3.53, 0.77, 31.51], [-1.11, 0.77, 30.88], [-2.32, -0.48, 28.92], [-2.32, 2.04, 28.91], [-3.53, 0.77, 26.91], [-1.11, 0.78, 26.33], [-4.75, 2.04, 24.73], [-2.32, 2.04, 24.15], [-3.54, 0.78, 22.14], [-1.11, 0.77, 22.14], [-2.31, -0.49, 20.17], [-2.37, 1.99, 19.46], [-1.11, 3.29, 31.51], [-5.96, 0.77, 30.88], [-7.17, -0.48, 28.92], [-7.17, 2.04, 28.91], [-1.11, 3.3, 26.91], [-5.96, 0.78, 26.33], [-2.32, -0.48, 24.73], [-7.18, 2.04, 24.15], [-1.11, 3.29, 22.14], [-5.96, 0.77, 22.13], [-7.18, -0.49, 20.18], [-7.19, 2.15, 19.48]], "largest_force_eV_per_A": 0.022}, "run_times": ["structure search with the learned potential PET-MAD and D3 (76 atoms): 153 s on 16 vCPUs (AMD EPYC).", "r²SCAN+rVV10 relaxation of a slab in our DFT code, 7 runs (36 to 76 atoms): 35 to 302 s each on 16 vCPUs (AMD EPYC, Intel Xeon).", "r²SCAN+rVV10 single point of a slab in our DFT code, 7 runs (36 to 76 atoms): 25 to 404 s each on 16 vCPUs (AMD EPYC, Intel Xeon)."]}